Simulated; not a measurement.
{"formula": "C22H12F8N6NiO2", "space_group": "P-1", "property": "band gap", "method": {"name": "HSE06, without phonons or spin–orbit coupling, but for the values that name the coupling", "program": "dft", "known_error": ""}, "notes": ["If this gap lies between the filled and the empty d levels of Ni, HSE06 may overstate it, since in pyrite it sets such levels over 1 eV farther apart than GW does (Zhang and Jiang, 2021, Front. Chem. 9, 747972).", "Coordinates of k are in the reciprocal axes of the conventional cell."], "values": {"band_gap_eV": 2.87, "gap_type": "indirect, but nearly direct", "valence_top_at": "zone-boundary point k = (0.5, −0.5, 0)", "conduction_bottom_at": "zone-boundary point k = (0, 0.5, −0.5)", "least_direct_gap_eV": 2.88, "least_direct_gap_at": "zone-boundary point k = (0.5, 0, −0.5)", "band_gap_with_spin_orbit_eV": 2.85}, "structure": {"cell": {"a": 5.52, "b": 8.794, "c": 11.018, "alpha": 101.29, "beta": 103.35, "gamma": 101.65}, "sites": [["Ni", "1a", 0, 0, 0], ["C", "2i", 0.0085, 0.9641, 0.2552], ["C", "2i", 0.0882, 0.8793, 0.3571], ["C", "2i", 0.1428, 0.2485, 0.6399], ["C", "2i", 0.2331, 0.8651, 0.8055], ["C", "2i", 0.2634, 0.4341, 0.2064], ["C", "2i", 0.3464, 0.3829, 0.099], ["C", "2i", 0.3459, 0.3867, 0.3186], ["C", "2i", 0.3663, 0.7871, 0.9864], ["C", "2i", 0.3974, 0.7581, 0.7784], ["C", "2i", 0.4846, 0.7116, 0.6728], ["C", "2i", 0.4824, 0.7111, 0.8908], ["O", "2i", 0.4034, 0.7707, 0.0963], ["N", "2i", 0.0719, 0.9339, 0.1488], ["N", "2i", 0.1362, 0.9324, 0.7176], ["N", "2i", 0.2129, 0.8785, 0.9294], ["H", "2i", 0.0815, 0.3099, 0.5662], ["H", "2i", 0.1653, 0.967, 0.4508], ["H", "2i", 0.1896, 0.8575, 0.1484], ["H", "2i", 0.2405, 0.8242, 0.3382], ["H", "2i", 0.2251, 0.3358, 0.7333], ["H", "2i", 0.2936, 0.1939, 0.6178], ["F", "2i", 0.0951, 0.5227, 0.2011], ["F", "2i", 0.2489, 0.4207, 0.9906], ["F", "2i", 0.2532, 0.4327, 0.4168], ["F", "2i", 0.4223, 0.7588, 0.5651]], "relaxed_in": "r²SCAN+rVV10", "starting_structure": "a measured one from the Crystallography Open Database"}, "ground_state": {"method": "r²SCAN+rVV10", "program": "dft", "energy_above_hull_meV_per_atom": 315, "band_gap_eV": 1.61, "magnetic_order": "none"}, "notes_on_the_results": {"notes": ["The gap with spin–orbit coupling is HSE06's, less the 0.02 eV that the coupling takes from the gap in r²SCAN on this structure.", "The remaining notes are on the crystal's structure and ground state.", "Its volume ends 5% smaller than in the measured structure from which it began. The calculation leaves out thermal and zero-point expansion."]}, "run_times": {"this_property": ["HSE06 single point with band energies (51 atoms, 24 k-points, bands at 6 k-points): 50 s on 32 vCPUs (Intel Xeon).", "r²SCAN single point, 2 runs (51 atoms): 12 s (24 k-points) and 32 s (84 k-points) on 16 vCPUs (Intel Xeon).", "r²SCAN single point with band energies, 2 runs (51 atoms, 24 k-points): 24 s (bands at 68 k-points) and 46 s (bands at 108 k-points) on 16 vCPUs (Intel Xeon).", "r²SCAN+SOC single point with band energies (51 atoms, 24 k-points, with a search for the band edges over many further k-points): 62 s on 16 vCPUs (Intel Xeon).", "Together these used 74 vCPU-minutes.", "Of these, the runs added for a study of the band edges with spin–orbit coupling (methods run: r²SCAN, r²SCAN+SOC) used 47 vCPU-minutes.", "A calculation may also rest on runs that weren't added for it."]}}